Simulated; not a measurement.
{"formula": "K3CuO2", "space_group": "P4_12_12", "property": "orbital make-up of the electronic states", "method": {"name": "r²SCAN, with Löwdin's projections of the states", "program": "our DFT code", "known_error": "In our tests on 61 crystals, our DFT code and VASP agreed within 0.05 eV on a centre and 1 point on a share nine times in ten, but another choice of orbitals often changes a share by 10 to 60% of itself, and typically moves a centre by 0.1 eV, or by 0.3 for an early metal's d and 0.7 for a metal's p."}, "notes": ["Our DFT code projects the states on free atoms' orbitals, made orthogonal by Löwdin's method, and our own script averages over energy, so counts and shares are approximate.", "A shell's centre is the mean energy of the middle 80% of its filled states, over all its element's atoms, and its marks are the means around their 10% and 90% points. Its count includes its share of the bonds, so a formally empty shell has one too.", "What a shell has below the lowest energy that is counted, as in the 2s bands of N, O and F, is left out, so its count can be short.", "Energies are from the valence-band top, and states are counted down to −12 eV, or −17 for K 3p. A shell may have gaps between its marks, so its centre is a mean and needn't be a level. Weight in a distant band can pull a mark far out, and the centre too.", "The shares of the highest filled and the lowest empty state are means over any states that are degenerate with them. Those within 0.3 eV can differ, since a flatter band nearby can outweigh that state.", "The remaining notes are on the crystal's structure and ground state.", "r²SCAN puts Cu's and Ag's filled d levels too high, so such a compound's gap is typically 0.8 to 1.5 eV too narrow, and can close."], "caution": "Some of these results are doubtful; see the notes after them.", "structure": {"cell": {"a": 8.563, "c": 13.178}, "sites": [["K", "4a", 0.0251, 0.0251, 0], ["K", "4a", 0.4419, 0.4419, 0], ["K", "8b", 0.0351, 0.4355, 0.0007], ["K", "8b", 0.1464, 0.7342, 0.8562], ["Cu", "8b", 0.2346, 0.236, 0.1668], ["O", "8b", 0.0251, 0.2365, 0.1674], ["O", "8b", 0.0564, 0.7323, 0.0787]], "relaxed_in": "r²SCAN", "starting_structure": "a calculated one from the Materials Project"}, "values": {"filled_shells": {"K 3p": {"electrons_per_atom": 5.9, "centre_eV": -13.93, "lower_mark_eV": -14.4, "upper_mark_eV": -13.6}, "Cu 3d": {"electrons_per_atom": 9.5, "centre_eV": -1.71, "lower_mark_eV": -3.3, "upper_mark_eV": -0.1}, "O 2p": {"electrons_per_atom": 5.3, "centre_eV": -2.09, "lower_mark_eV": -3.7, "upper_mark_eV": -0.1}}, "shares_within_0.3_eV_of_the_valence_band_top_percent": {"O 2p": 49, "Cu 3d": 46, "the rest": 5}, "shares_within_0.3_eV_of_the_conduction_band_bottom_percent": {"Cu 3d": 15, "O 2p": 7, "the rest": 78}, "shares_of_the_highest_filled_state_percent": {"O 2p": 53, "Cu 3d": 44, "the rest": 3}, "shares_of_the_lowest_empty_state_percent": {"Cu 3d": 17, "O 2p": 4, "the rest": 79}}, "ground_state": {"method": "r²SCAN", "program": "our DFT code", "energy_above_hull_meV_per_atom": 0, "magnetic_order": "none"}, "notes_on_the_results": {"notes": ["The highest energy at which K 3p holds most of the states is −13.52 eV, and the next band begins 9.25 eV above that.", "The rest of the states lies in shells that aren't named, such as most elements' outer s, or in no orbital, as between the atoms. At the conduction-band bottom it is so large that the named shells are a poor description. Most metals' empty p shells aren't projected on, so their neighbours' counts and shares take in part of that weight."]}, "run_times": {"this_property": ["Our DFT code, r²SCAN single point with density of states (48 atoms, 3×3×3 k-mesh, 245-point k-mesh for the density of states): 3.8 min on 16 vCPUs (AMD EPYC)."]}}